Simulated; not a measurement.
{"formula": "LaAgZnGe2", "space_group": "I-4m2", "property": "orbital make-up of the electronic states", "method": {"name": "r²SCAN, with Löwdin's projections of the states", "program": "our DFT code", "known_error": "In our tests on 61 crystals, our DFT code and VASP agreed within 0.05 eV on a centre and 1 point on a share nine times in ten, but another choice of orbitals often changes a share by 10 to 60% of itself, and typically moves a centre by 0.1 eV, or by 0.3 for an early metal's d and 0.7 for a metal's p."}, "notes": ["Our DFT code projects the states on free atoms' orbitals, made orthogonal by Löwdin's method, and our own script averages over energy, so counts and shares are approximate.", "A shell's centre is the mean energy of the middle 80% of its filled states, over all its element's atoms, and its marks are the means around their 10% and 90% points. Its count includes its share of the bonds, so a formally empty shell has one too.", "In our tests against measurement (in arXiv:1505.05245 and arXiv:2007.11150), r²SCAN put the d states of Zn and Cd 1.6 to 3.2 eV too high.", "Energies are from the Fermi level, and states are counted down to −12 eV, or −17 for La 5d, Zn 3d, Ge 4s and Ge 4p. A shell may have gaps between its marks, so its centre is a mean and needn't be a level. Weight in a distant band can pull a mark far out, and the centre too.", "Densities of states are of both spins, and are converged to about 5%, except beside narrow peaks and in dips. Those at the Fermi level are averaged over about 0.1 eV, so beside a steep edge they take in its tail.", "The rest of the states lies in shells that aren't named, such as most elements' outer s, or in no orbital, as between the atoms. Most metals' empty p shells aren't projected on, so their neighbours' counts and shares take in part of that weight.", "The d shell of La is wide enough to take in part of the neighbours' states, so its weight in the filled states and at the Fermi level can be too high.", "The f shell of La is empty in the free atom, so its count is mixed in from other states, and its weight in the filled states and at the Fermi level depends much on the projection."], "values": {"filled_shells": {"La 5d": {"electrons_per_atom": 2.2, "centre_eV": -2.97, "lower_mark_eV": -8.6, "upper_mark_eV": -0.6}, "La 4f": {"electrons_per_atom": 0.2, "centre_eV": -1.8, "lower_mark_eV": -5.9, "upper_mark_eV": -0.1}, "Ag 4d": {"electrons_per_atom": 9.7, "centre_eV": -5.8, "lower_mark_eV": -6.5, "upper_mark_eV": -4.4}, "Zn 3d": {"electrons_per_atom": 10.0, "centre_eV": -8.07, "lower_mark_eV": -8.3, "upper_mark_eV": -7.8}, "Ge 4s": {"electrons_per_atom": 1.5, "centre_eV": -9.25, "lower_mark_eV": -11.0, "upper_mark_eV": -3.5}, "Ge 4p": {"electrons_per_atom": 3.3, "centre_eV": -3.47, "lower_mark_eV": -7.1, "upper_mark_eV": -1.2}}, "states_at_the_fermi_level_per_eV_per_atom": 0.48, "mean_states_per_eV_per_atom_in_ranges_from_the_fermi_level": {"−1.5 to 0 eV": 0.26, "−0.3 to 0 eV": 0.29, "0 to 0.3 eV": 0.52, "0 to 1.5 eV": 0.57}, "shares_at_the_fermi_level_percent": {"La 5d": 39, "Ge 4p": 27, "Ge 4s": 8, "La 4f": 7, "Ag 4d": 4, "Zn 3d": 1, "the rest": 13}, "states_at_the_fermi_level_per_eV_per_atom_of_its_element": {"La 5d": 0.93, "La 4f": 0.18, "Ag 4d": 0.098, "Zn 3d": 0.013, "Ge 4s": 0.099, "Ge 4p": 0.32}}, "structure": {"cell": {"a": 4.332, "c": 10.876}, "sites": [["La", "2a", 0, 0, 0], ["Ag", "2c", 0, 0.5, 0.25], ["Zn", "2d", 0, 0.5, 0.75], ["Ge", "4e", 0, 0, 0.3853]], "relaxed_in": "r²SCAN", "starting_structure": "a calculated one from the Alexandria database"}, "ground_state": {"method": "r²SCAN", "program": "our DFT code", "energy_above_hull_meV_per_atom": 23, "magnetic_order": "none"}, "notes_on_the_results": {"notes": ["Within 1.5 eV of the Fermi level the density of states, per eV and atom and averaged over about 0.1 eV, is highest (1.48) at the upper end of that range. Within 1.5 eV of the Fermi level it is lowest (0.16) at −0.40 eV."]}, "run_times": {"this_property": ["Our DFT code, r²SCAN single point with density of states (5 atoms, 9×9×9 k-mesh, 16×16×16 k-mesh for the density of states): 62 s on 4 vCPUs (AMD EPYC)."]}}